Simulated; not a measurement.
{"formula": "K2Li2UTe4", "space_group": "C2/m", "property": "relaxed structure and formation energy", "method": {"name": "r²SCAN+rVV10", "program": "dft", "known_error": "On compounds of Pa to Cm in our tests, with or without rVV10, it missed over 50 measured formation enthalpies by 0.07 to 0.08 eV per atom and 147 volumes by 2.2% on average. Its competing phases and elements may have used any of our builds. Put on one zero, their energies agreed within 0.13 meV per atom in nine of ten, but about one magnetic run in fifty ended in another state."}, "notes": ["A learned potential took the relaxation's first steps, and DFT finished it. No distortion of lower symmetry was looked for, except any that an order of spins or orbitals brings, so the crystal may be unstable against one.", "The values with spin–orbit coupling rest on a further run, with no atom moved and the spins started along c. All the others leave it out. With Pa to Cm we haven't tested the coupling's effect on the formation energy against measurement, and it can differ much between functionals and between programs.", "The hull is built from a list of measured and predicted phases of these elements, in the same method. Most of those were relaxed by a learned potential and then loosely by DFT, which in a few left the potential's cell as it was.", "In our tests the cohesive energies of Th to Cm missed by up to 1 eV per atom.", "A label such as Te1 counts that element's sites, in the structure's order.", "The formation energy is relative to bcc K, bcc Li, α-U and trigonal Te.", "Our list of phases has no other structure of this formula, so none was compared.", "A partly filled 5f shell has several states in r²SCAN, and a calculation can end in one that is up to 0.1 eV per atom above the lowest, with another gap and another ranking of the magnetic orders.", "The moments on uranium are the spins alone, without the orbital moment, which opposes the spin and is usually as large or larger. The real moments on uranium, and their order, may be quite different, or they may vanish.", "Uranium has no stable isotope, so this crystal is radioactive.", "Its gap is called direct or indirect in the zone of the magnetic cell, which is twice as large as the crystal's primitive cell and folds its bands.", "With moments on an open 5f shell, the gap in r²SCAN+rVV10 was typically one to two thirds of HSE06's in our tests, both without spin–orbit coupling, which may narrow them.", "With spin–orbit coupling a gap in r²SCAN+rVV10 is usually too narrow, so it needn't be nearer the real one than the gap without.", "r²SCAN+rVV10 can choose the wrong magnetic order, or give one to a crystal that really has none."], "values": {"formation_energy_eV_per_atom": -1.217, "energy_above_hull_meV_per_atom": 0, "cohesive_energy_eV_per_atom": 3.56, "band_gap_eV": 0.79, "gap_is_direct": false, "least_direct_gap_eV": 0.82, "density_g_per_cm3": 4.88, "volume_Å3_per_atom": 31.8, "magnetic_order": "antiferromagnetic", "kind_of_order_is_decided_in_this_method": true, "net_moment_μB_per_formula_unit": 0.0, "formation_energy_with_spin_orbit_eV_per_atom": -1.215, "band_gap_with_spin_orbit_eV": 0.62, "dimensions_of_bonding": 3, "is_polar": false, "nearest_neighbours_Å": {"Li–Te": 2.75, "U–Te": 3.06, "K–Te": 3.57}, "neighbours": {"K": "7 Te at 3.57 to 3.72 Å", "Li": "4 Te (3 at 2.75 and 1 at 2.82 Å) [LiTe₄ tetrahedron]", "U": "6 Te (2 at 3.06 and 4 at 3.09 Å) [UTe₆ octahedron, angles 86 to 94°]", "Te1": "3 Li (2 at 2.75 and 1 at 2.82 Å), 1 U at 3.06 Å and 3 K (2 at 3.57 and 1 at 3.60 Å)", "Te2": "1 Li at 2.75 Å, 2 U at 3.09 Å and 4 K (2 at 3.69 and 2 at 3.72 Å)"}, "shortest_distances_of_other_pairs_Å": {"Li–Li": 3.12, "Li–U": 3.77, "K–Li": 3.82}, "lowest_mixture_of_other_formulas": [{"formula": "K2UTe3", "space_group": "C2/m", "share_of_atoms": 0.667, "formation_energy_eV_per_atom": -1.228, "structure_is_from": "the Materials Project"}, {"formula": "Li2Te", "space_group": "Fm-3m", "share_of_atoms": 0.333, "formation_energy_eV_per_atom": -1.178, "structure_is_from": "the Materials Project"}], "energy_above_that_mixture_meV_per_atom": -6}, "structure": {"cell": {"a": 16.342, "b": 4.535, "c": 8.254, "beta": 110.64}, "sites": [["K", "4i", 0.1361, 0, 0.5641], ["Li", "4i", 0.3172, 0, 0.0093], ["U", "2a", 0, 0, 0], ["Te", "4i", 0.1986, 0, 0.1875], ["Te", "4i", 0.4855, 0, 0.2436]], "relaxed_in": "r²SCAN+rVV10", "before_relaxation": {"source": "a calculated one from the Alexandria database", "space_group": "C2/m", "cell": {"a": 16.495, "b": 4.553, "c": 8.351, "beta": 110.17}, "sites": [["K", "4i", 0.1373, 0, 0.5658], ["Li", "4i", 0.3186, 0, 0.0114], ["U", "2a", 0, 0, 0], ["Te", "4i", 0.197, 0, 0.1835], ["Te", "4i", 0.4862, 0, 0.2399]]}}, "notes_on_the_results": {"notes": ["Through its 4 Te, Li shares edges with 2 Li and 2 U, and corners with 2 Li (Li–Te–Li 111°) and 1 U. Through its 6 Te, U shares edges with 4 Li and 2 U, and corners with 2 Li. That count leaves out K.", "The relaxed crystal is itself among the listed phases, one from Alexandria.", "Spin–orbit coupling changes the gap by at most a third, and on average narrows the direct gaps by under a third of the least one, so the bands are taken not to be inverted by it."]}, "run_times": {"relaxation_and_ground_state": ["The learned potential PET-OMat, first guess at the structure, which DFT may not use (9 atoms): 6 s on 4 vCPUs (AMD EPYC).", "r²SCAN+rVV10 single point, 2 runs (9 atoms): 9 s (135 k-points, light settings) and 13 s (36 k-points, spin-polarised) on 4 vCPUs (AMD EPYC).", "r²SCAN+rVV10 single point, 10 runs (spin-polarised): from 10 s (9 atoms, 135 k-points, light settings) to 2.7 min (18 atoms, 192 k-points) on 16 vCPUs (Intel Xeon), summing to 6.8 min.", "r²SCAN+rVV10 relaxation (9 atoms, 144 k-points, spin-polarised, 6 steps): 2.6 min on 16 vCPUs (Intel Xeon).", "r²SCAN+rVV10 relaxation (18 atoms, 36 k-points, spin-polarised, 5 steps): 7.7 min on 32 vCPUs (AMD EPYC).", "r²SCAN+rVV10 relaxation, with its SCF unconverged (18 atoms, 36 k-points, spin-polarised): 4.1 min on 16 vCPUs (Intel Xeon).", "r²SCAN+rVV10 single point with band energies, 4 runs (18 atoms, spin-polarised): from 31 s (3×3×3 k-mesh, bands at 12 k-points) to 6.1 min (192 k-points, bands at 155 k-points) on 16 vCPUs (Intel Xeon), summing to 11 min.", "r²SCAN+rVV10+SOC single point with band energies, 2 runs (18 atoms, 3×3×3 k-mesh): 63 s (bands at 12 k-points) and 2.2 min (with a search for the band edges over many further k-points) on 16 vCPUs (Intel Xeon).", "Together these used 11 vCPU-hours."]}}